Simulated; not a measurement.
{"formula": "BaSr3Zn", "space_group": "C2/m", "property": "orbital make-up of the electronic states", "method": {"name": "r²SCAN, with Löwdin's projections of the states", "program": "our DFT code", "known_error": "In our tests on 61 crystals, our DFT code and VASP agreed within 0.05 eV on a centre and 1 point on a share nine times in ten, but another choice of orbitals often changes a share by 10 to 60% of itself, and typically moves a centre by 0.1 eV, or by 0.3 for an early metal's d and 0.7 for a metal's p."}, "notes": ["Our DFT code projects the states on free atoms' orbitals, made orthogonal by Löwdin's method, and our own script averages over energy, so counts and shares are approximate.", "A shell's centre is the mean energy of the middle 80% of its filled states, over all its element's atoms, and its marks are the means around their 10% and 90% points. Its count includes its share of the bonds, so a formally empty shell has one too.", "In our tests against measurement (in arXiv:1505.05245 and arXiv:2007.11150), r²SCAN put the d states of Zn and Cd 1.6 to 3.2 eV too high.", "Energies are from the Fermi level, and states are counted down to −17 eV. A shell may have gaps between its marks, so its centre is a mean and needn't be a level. Weight in a distant band can pull a mark far out, and the centre too.", "Densities of states are of both spins, and are converged to about 5%, except beside narrow peaks and in dips. Those at the Fermi level are averaged over about 0.1 eV, so beside a steep edge they take in its tail.", "The rest of the states lies in shells that aren't named, such as most elements' outer s, or in no orbital, as between the atoms. Most metals' empty p shells aren't projected on, so their neighbours' counts and shares take in part of that weight.", "The empty d shells of Ba and Sr are projected on for the shares, and not for the counts.", "The d shells of Ba and Sr are wide enough to take in part of the neighbours' states, so their weight at the Fermi level can be too high.", "These states are calculated without spin–orbit coupling, which would split Ba 5p.", "The remaining notes are on the crystal's structure and ground state.", "r²SCAN can give a metal moments that are too large, or that the real one lacks, and can choose the wrong order."], "values": {"filled_shells": {"Ba 5p": {"electrons_per_atom": 6.0, "centre_eV": -14.53, "lower_mark_eV": -14.7, "upper_mark_eV": -14.4}, "Zn 3d": {"electrons_per_atom": 10.0, "centre_eV": -7.22, "lower_mark_eV": -7.3, "upper_mark_eV": -7.2}}, "states_at_the_fermi_level_per_eV_per_atom": 0.72, "mean_states_per_eV_per_atom_in_ranges_from_the_fermi_level": {"−1.5 to 0 eV": 0.8, "−0.3 to 0 eV": 1.12, "0 to 0.3 eV": 0.72, "0 to 1.5 eV": 1.25}, "shares_at_the_fermi_level_percent": {"Sr 4d": 53, "Ba 5d": 21, "the rest": 26}, "states_at_the_fermi_level_per_eV_per_atom_of_its_element": {"Ba 5d": 0.76, "Sr 4d": 0.63, "Zn 3d": 0.003}}, "structure": {"cell": {"a": 13.582, "b": 10.259, "c": 9.105, "beta": 128.2}, "sites": [["Ba", "4i", 0.0724, 0, 0.2637], ["Sr", "4i", 0.4709, 0, 0.7061], ["Sr", "8j", 0.2208, 0.205, 0.7651], ["Zn", "4i", 0.2344, 0, 0.0746]], "relaxed_in": "r²SCAN", "starting_structure": "a calculated one from the Alexandria database"}, "ground_state": {"method": "r²SCAN", "program": "our DFT code", "energy_above_hull_meV_per_atom": 46, "magnetic_order": "ferromagnetic"}, "notes_on_the_results": {"notes": ["Within 1.5 eV of the Fermi level the density of states, per eV and atom and averaged over about 0.1 eV, is highest (1.63) at the upper end of that range. Within 1.5 eV of the Fermi level it is lowest (0.55) at the lower end of that range."]}, "run_times": {"this_property": ["Our DFT code, r²SCAN single point with density of states, 6 runs (10 atoms, 10×10×10 k-mesh for the density of states, spin-polarised): from 5.0 min (5×5×5 k-mesh) to 18 min (8×8×8 k-mesh) on 16 vCPUs, summing to 55 min.", "Our DFT code, r²SCAN single point with density of states, 2 runs (10 atoms, 8×8×8 k-mesh, 10×10×10 k-mesh for the density of states, spin-polarised): 19 to 29 min each on 32 vCPUs (Intel Xeon).", "Together these used 41 vCPU-hours.", "Of these, the runs added for the analysis of the shells (methods run: r²SCAN) used 17 vCPU-hours.", "Of these, the runs added for the analysis of the Fermi level (methods run: r²SCAN) used 24 vCPU-hours.", "A calculation may also rest on runs that weren't added for it."]}}